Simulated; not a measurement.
{"formula": "BiSn3Te4", "space_group": "R-3m", "property": "optical response and colour of a metal", "method": {"name": "r²SCAN+rVV10", "program": "dft", "known_error": "In our tests on 21 metals, its reflectance near 633 nm missed the measured one by 4 percentage points in the median, but by 19 to 28 in copper, TiN and AuAl₂, and in an earlier test by 38 in VN."}, "notes": ["The spectrum is that of independent particles, without local fields or spin–orbit coupling. The free electrons' damping isn't calculated, but taken as 0.1 eV. The transitions between bands are smeared by 0.1 eV, and their lifetimes, which would smooth peaks and dips, are left out.", "A reflectance is a flat surface's at normal incidence, and the colour is that of its mirror reflection in daylight. They and ε are means over polarisations. The film is free-standing and has that mean ε, and the sunlight is AM1.5G. The sphere is far smaller than the wavelength, and a value for a range is a mean over photon energy. The dip is the lowest clear local minimum from 390 to 750 nm, and its place is only rough.", "The lowest plasmon is taken as the first energy at which ε₁ rises through zero with an ε₂ under 2, or under 5 if that zero is sharp. The strongest peak of energy loss can lie far higher."], "structure": {"cell": {"a": 4.589, "c": 41.88}, "sites": [["Bi", "3a", 0, 0, 0], ["Sn", "3b", 0, 0, 0.5], ["Sn", "6c", 0, 0, 0.2491], ["Te", "6c", 0, 0, 0.1249], ["Te", "6c", 0, 0, 0.3755]], "relaxed_in": "r²SCAN+rVV10", "starting_structure": "a calculated one from the Materials Project"}, "values": {"unscreened_plasma_energy_of_free_electrons_eV": 4.61, "least_unscreened_plasma_energy_over_polarisations_eV": 3.37, "polarisation_of_plasmon_and_onset": "across c", "lowest_plasmon_eV": 6.57, "interband_onset_eV": null, "reflectance_percent": {"450 nm": 75, "550 nm": 73, "633 nm": 78, "650 nm": 78}, "permittivity_at_633_nm": {"ε1": -28, "ε2": 32}, "dip_in_reflectance": {"wavelength_nm": 520, "reflectance_percent": 72}, "interband_ε2": {"0.5 eV": 78, "0.75 eV": 30, "1 eV": 33, "1.25 eV": 47, "1.5 eV": 73, "2 eV": 29, "3 eV": 10, "5 eV": 1.8}, "plasmonic_quality_−ε1/ε2_at_633_nm": 0.89, "colour_CIELAB": {"L*": 89, "a*": 3, "b*": -1, "C*": 3}, "sunlight_absorbed_by_an_opaque_piece_percent": 28, "daylight_through_a_10_nm_film_percent": 14, "width_of_hyperbolic_range_eV": 0.0, "absorption_of_a_small_sphere_in_water_um2_per_um3": {"400 to 700 nm": 8.6, "700 to 1350 nm": 2.3}, "mean_interband_ε2_from_800_to_2500_nm": 46}, "ground_state": {"method": "r²SCAN+rVV10", "program": "dft", "energy_above_hull_meV_per_atom": 69, "magnetic_order": "none"}, "notes_on_the_results": {"notes": ["The free electrons' plasma energy is 4.61 eV (5.1 across c and 3.4 along c). The plasmon is given for light polarised across c, where the crystal conducts best. That polarisation's ε₁ first rises through zero at 0.96 eV, but with an ε₂ of 35 that is too damped to count as a plasmon. The lowest zero that is sharp, or has little loss, is the plasmon at 6.57 eV. By axis, the lowest plasmons are: 6.57 eV (a zero at 0.96 eV is too damped) across c and 5.33 eV (a zero at 0.63 eV is too damped) along c.", "Up to 8 eV, the mean ε₂ of the transitions between bands has local peaks of 77 at 1.6 eV, 5.8 at 6.3 eV and 6.5 at 7.0 eV. For light polarised across c, the ε₂ of the transitions between bands is already over 1 at 0.3 eV, the lowest energy that is looked at, so no onset is given. A clear window, in which it stays under 1 just above the plasmon, is looked for only where the plasmon lies under 5 eV.", "Between 0.5 and 5 eV, a small sphere of it in water absorbs with its most prominent peak at 4.85 eV, where its cross-section for each volume is 243 μm² per μm³ and ε is −3.5 + 1.9i for the polarisation that absorbs most. The sphere's plasmon needs ε₁ near −3.5 and a small ε₂.", "From 5.33 eV to 5.84 eV, ε₁ is negative for one polarisation and positive for another, and that is the widest of several such stretches. But to count as hyperbolic it has to be larger in size than ε₂ in both, and no such range is 0.05 eV wide. Within that stretch it comes nearest at 5.53 eV, where ε is −0.76 + 2.1i across c and 0.87 + 2.5i along c."]}, "run_times": {"this_property": ["r²SCAN+rVV10 single point with independent-particle optics (8 atoms, 338 k-points, 169-point k-mesh for the optics, 132 bands, k·p interpolation between the k-points): 97 s on 4 vCPUs (Intel Xeon)."]}}